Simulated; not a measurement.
{"formula": "TaFeRuIr", "space_group": "Pmmm", "property": "Mössbauer parameters", "of": {"nucleus": "99Ru"}, "method": {"name": "r²SCAN", "program": "dft", "known_error": "In our tests its isomer shifts missed 11 measured ones by 0.06 mm/s on average, of a range of 1.9."}, "notes": ["The parameters are for atoms at rest. Velocities are for the γ ray of 89.4 keV. The coupling is eQVzz, for the excited level's tabulated quadrupole moment Q of +231 mb (Stone, IAEA, INDC(NDS)-0833, 2021).", "The hyperfine field rests on the calculated magnetic order, leaves out its orbital and dipolar parts, which can be as large, and isn't given as a value. In our tests on two oxides, with parallel spins, it was 0.9 and 2.9 times the measured one.", "The isomer shift is against Ru metal, from the density at the nucleus by a straight line that is fitted to the measured shifts of 11 sites. Four of those are complex ions, which we calculated in salts of our own choice. We haven't compared this nucleus's calculated couplings with measured ones.", "Spin–orbit coupling is left out, which can move the gradients at and beside Ta and Ir. In our tests it moved some heavy elements' by next to nothing, and Bi's in Bi₂Se₃ by over half.", "The gradients are those of the magnetic state, whose order, uneven filling of the orbitals or slight distortion can give a site a gradient or an asymmetry that the structure's symmetry forbids.", "Where the asymmetry is near 1, the signs and Vzz's axis say little.", "The remaining notes are on the crystal's structure and ground state.", "r²SCAN puts the magnetic metals Cr, Fe and Co too low in energy beside many of their compounds, so one that has been made can seem unstable, most of all where that element is among its competing phases.", "r²SCAN can give a metal moments that are too large, or that the real one lacks, and can choose the wrong order."], "values": {"sites": {"Ru": {"isomer_shift_mm_per_s": -0.1, "quadrupole_coupling_mm_per_s": 0.49, "Vzz_1e21_V_per_m2": 6.27, "asymmetry": 0.95, "Vzz_axis": "along a", "contact_hyperfine_field_T": null}}}, "structure": {"cell": {"a": 3.524, "b": 3.997, "c": 4.08}, "sites": [["Ta", "1a", 0, 0, 0], ["Fe", "1g", 0, 0.5, 0.5], ["Ru", "1f", 0.5, 0.5, 0], ["Ir", "1d", 0.5, 0, 0.5]], "relaxed_in": "r²SCAN", "starting_structure": "a calculated one from the Alexandria database"}, "ground_state": {"method": "r²SCAN", "program": "dft", "energy_above_hull_meV_per_atom": 70, "magnetic_order": "antiferromagnetic"}, "notes_on_the_results": {"notes": ["At Ru the calculation gives a contact hyperfine field of zero.", "By Löwdin's projections, Ru's d orbitals hold 7.44 electrons, and dxy + dx²−y² − (dxz + dyz)/2 − dz² is −0.05, with z along the axis of Vzz. These counts move charge from anions to cations, so they compare only between sites with like neighbours, and to about 0.03 electron. A positive imbalance makes Vzz more positive, but uneven p orbitals, which aren't counted, often outweigh it."]}, "run_times": {"this_property": ["r²SCAN single point with electric field gradients, 2 runs (8 atoms, spin-polarised): 48 s (1,536 k-points) and 82 s (3,584 k-points) on 16 vCPUs (AMD EPYC).", "r²SCAN single point (8 atoms, 800 k-points, spin-polarised): 33 s on 16 vCPUs (AMD EPYC).", "Together these used 43 vCPU-minutes."]}}